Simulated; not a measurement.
{"formula": "Sc8Sb3PTe4", "space_group": "R-3m", "property": "orbital make-up of the electronic states", "method": {"name": "r²SCAN, with Löwdin's projections of the states", "program": "our DFT code", "known_error": "In our tests on 61 crystals, our DFT code and VASP agreed within 0.05 eV on a centre and 1 point on a share nine times in ten, but another choice of orbitals often changes a share by 10 to 60% of itself, and typically moves a centre by 0.1 eV, or by 0.3 for an early metal's d and 0.7 for a metal's p."}, "notes": ["Our DFT code projects the states on free atoms' orbitals, made orthogonal by Löwdin's method, and our own script averages over energy, so counts and shares are approximate.", "A shell's centre is the mean energy of the middle 80% of its filled states, over all its element's atoms, and its marks are the means around their 10% and 90% points. Its count includes its share of the bonds, so a formally empty shell has one too.", "Energies are from the Fermi level, and states are counted down to −17 eV. A shell may have gaps between its marks, so its centre is a mean and needn't be a level. Weight in a distant band can pull a mark far out, and the centre too.", "Densities of states are of both spins, and are converged to about 5%, except beside narrow peaks and in dips. Those at the Fermi level are averaged over about 0.1 eV, so beside a steep edge they take in its tail.", "The rest of the states lies in shells that aren't named, such as most elements' outer s, or in no orbital, as between the atoms. Most metals' empty p shells aren't projected on, so their neighbours' counts and shares take in part of that weight.", "The d shell of Sc is wide enough to take in part of the neighbours' states, so its weight in the filled states and at the Fermi level can be too high.", "These states are calculated without spin–orbit coupling, which would split Sb 5p and Te 5p."], "structure": {"cell": {"a": 8.211, "c": 20.301}, "sites": [["Sc", "6c", 0, 0, 0.2456], ["Sc", "18h", 0.1552, 0.8448, 0.574], ["Sb", "9d", 0.5, 0, 0.5], ["P", "3b", 0, 0, 0.5], ["Te", "3a", 0, 0, 0], ["Te", "9e", 0.5, 0, 0]], "relaxed_in": "r²SCAN", "starting_structure": "a calculated one from the Alexandria database"}, "values": {"filled_shells": {"Sc 3d": {"electrons_per_atom": 1.9, "centre_eV": -2.73, "lower_mark_eV": null, "upper_mark_eV": -0.2}, "Sb 5s": {"electrons_per_atom": 1.6, "centre_eV": -10.0, "lower_mark_eV": -10.4, "upper_mark_eV": -8.9}, "Sb 5p": {"electrons_per_atom": 4.0, "centre_eV": -3.08, "lower_mark_eV": -4.9, "upper_mark_eV": -1.9}, "P 3p": {"electrons_per_atom": 4.1, "centre_eV": -3.61, "lower_mark_eV": -5.1, "upper_mark_eV": -2.7}, "Te 5s": {"electrons_per_atom": 1.7, "centre_eV": -12.42, "lower_mark_eV": -13.0, "upper_mark_eV": -11.1}, "Te 5p": {"electrons_per_atom": 4.7, "centre_eV": -4.04, "lower_mark_eV": -5.5, "upper_mark_eV": -2.4}}, "states_at_the_fermi_level_per_eV_per_atom": 0.58, "mean_states_per_eV_per_atom_in_ranges_from_the_fermi_level": {"−1.5 to 0 eV": 0.2, "−0.3 to 0 eV": 0.47, "0 to 0.3 eV": 0.55, "0 to 1.5 eV": 1.2}, "shares_at_the_fermi_level_percent": {"Sc 3d": 86, "Te 5p": 4, "Sb 5p": 2, "the rest": 7}, "states_at_the_fermi_level_per_eV_per_atom_of_its_element": {"Sc 3d": 1.0, "Sb 5s": 0.004, "Sb 5p": 0.073, "P 3p": 0.039, "Te 5s": 0.005, "Te 5p": 0.086}}, "ground_state": {"method": "r²SCAN", "program": "our DFT code", "energy_above_hull_meV_per_atom": 50, "magnetic_order": "none"}, "notes_on_the_results": {"notes": ["Part of Sc 3d lies far down, among the s bands, which pull its lower mark down to −7.0 eV, so that isn't given as a value.", "Within 1.5 eV of the Fermi level the density of states, per eV and atom and averaged over about 0.1 eV, is highest (2.78) at the upper end of that range. Within 1.5 eV of the Fermi level it is lowest (0.056) at −1.00 eV."]}, "run_times": {"this_property": ["Our DFT code, r²SCAN single point with density of states (16 atoms, 6×6×6 k-mesh, 10×10×10 k-mesh for the density of states): 38 s on 16 vCPUs (AMD EPYC)."]}}